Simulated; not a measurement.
{"formula": "MgScGaS4", "space_group": "Pnma", "property": "refractive index and optical absorption", "method": {"name": "r²SCAN by independent particles, moved to HSE06's gap, without excitons, local fields, phonons or spin–orbit coupling", "program": "dft", "known_error": "In our tests on 54 crystals with direct gaps over 1.2 eV, it missed the refractive index measured below the gap by 3% on average, while Abbe numbers were about a quarter too high, and absorption near the edge was often only half the measured."}, "notes": ["The onsets share the error of HSE06's gap. In our tests on 150 semiconductors to which it gave 1 to 4 eV, HSE06 missed the measured gap by 0.3 eV on average, and was up to about 1 eV too narrow in ionic ones.", "The remaining notes are on the crystal's structure and ground state.", "The gap in r²SCAN is typically 20 to 30% too narrow, by our tests."], "values": {"refractive_index_at_long_wavelengths": 2.35, "electronic_permittivity": 5.52, "refractive_index_at_589_nm": 2.47, "refractive_index_at_589_nm_by_polarisation": {"along a": 2.41, "along b": 2.48, "along c": 2.53}, "birefringence_at_long_wavelengths": 0.094, "birefringence_at_589_nm": 0.124, "abbe_number": 14, "onset_of_direct_absorption_at_1_per_μm_eV": 3.14, "onset_above_band_gap_eV": 0.27, "onset_of_direct_absorption_at_10_per_μm_eV": 3.74, "direct_absorption_at_589_nm_per_μm": 0, "efficiency_of_an_ideal_solar_cell_0.5_μm_thick_by_direct_absorption_percent": 3.3}, "structure": {"cell": {"a": 12.862, "b": 7.454, "c": 6.085}, "sites": [["Mg", "4c", 0.2339, 0.25, 0.4941], ["Sc", "4a", 0, 0, 0], ["Ga", "4c", 0.4097, 0.25, 0.9094], ["S", "4c", 0.0732, 0.25, 0.7495], ["S", "4c", 0.4095, 0.25, 0.2781], ["S", "8d", 0.1657, 0.5101, 0.2437]], "relaxed_in": "r²SCAN", "starting_structure": "a calculated one from the Open Quantum Materials Database"}, "ground_state": {"method": "r²SCAN", "program": "dft", "energy_above_hull_meV_per_atom": 0, "magnetic_order": "none"}, "notes_on_the_results": {"notes": ["Every transition is moved up by 0.73 eV, which makes the least direct gap 2.95 eV, as in HSE06. The band gap in HSE06 is 2.86 eV, and without phonons nothing is absorbed between the two.", "The transition across r²SCAN's least direct gap, at Γ, is weak: its Kane energy 2|p|²/m is 0.17 eV, as a mean over polarisations (0.52 along a, 0.00 along b and 0.00 along c). The first transition at that point whose mean Kane energy is 1 eV or more lies 0.18 eV higher.", "Some polarisation reaches 1 per μm at 3.13 eV, and at 3.50 eV all of them do, a spread of 0.37 eV. By axis, it is first reached at 3.50 eV along a, 3.13 eV along b and 3.13 eV along c.", "Up to 10 eV, the mean ε₂, smoothed, has peaks of 5.0 at 4.5 eV, 9.3 at 6.2 eV and 7.6 at 8.0 eV.", "Sunlight (AM1.5G) offers 2.6 mA/cm² above the band gap of 2.86 eV, of which a film 500 nm thick on a mirror, with no reflection at its front, absorbs 1.4. With only the radiative loss of a perfect absorber with that gap, a film's efficiency would be 3.3%."]}, "run_times": {"this_property": ["HSE06 single point with band energies (28 atoms, 18 k-points, bands at 1 k-point): 81 s on 32 vCPUs (AMD EPYC).", "r²SCAN single point with independent-particle optics, 2 runs (28 atoms, 36 k-points): 48 s (1 k-point for the optics, 66 empty bands) and 28 min (131 empty bands) on 4 vCPUs (AMD EPYC).", "Together these used 2.6 vCPU-hours."]}}